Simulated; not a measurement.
{"material": "amorphous Zr₈₀Ti₂₀", "nominal_atomic_percent": {"Ti": 20.0, "Zr": 80.0}, "how_its_cells_were_made": "The learned potential PET-MAD-S 1.6 cooled 6 melts of about 100 atoms (starting temperature 1800 to 2000 K) at 42 to 140 K/ps, with its pressure corrected to DFT's, to 45% of their starting temperature, and then to 300 K in a few ps. VASP, in r²SCAN at one k-point, without spin, then relaxed each glass's atoms and volume at 0 K. So fast a quench leaves more disorder than a real glass has, and the composition may really crystallise or unmix.", "cell": "Number 3 of 3. One cell's values scatter about the glass's.", "atoms_in_the_cell": {"Ti": 20, "Zr": 80}, "structure": {"method": "A learned potential's quench, relaxed in r²SCAN by VASP.", "cubic_cell_side_angstrom": 13.031, "positions_angstrom": {"Ti": [[2.5, 7.0, 10.69], [0.4, 8.96, 10.5], [1.29, 2.52, 12.33], [10.85, 11.02, 7.63], [4.54, 0.14, 6.06], [6.42, 9.07, 11.76], [4.01, 4.35, 10.67], [1.19, 4.95, 10.64], [7.56, 10.78, 6.62], [2.42, 8.58, 4.82], [0.61, 7.31, 0.15], [7.81, 3.21, 4.54], [5.35, 10.14, 8.33], [12.01, 3.62, 10.52], [3.84, 11.48, 12.95], [6.27, 12.76, 8.15], [0.28, 6.84, 8.36], [8.53, 12.39, 1.97], [6.67, 1.6, 10.25], [12.9, 4.55, 0.15]], "Zr": [[4.67, 12.5, 3.13], [10.42, 11.01, 4.57], [10.48, 5.32, 8.83], [5.69, 4.74, 6.57], [11.79, 6.55, 11.1], [1.82, 12.97, 1.02], [8.04, 5.04, 1.3], [1.68, 0.93, 7.12], [3.8, 2.24, 1.3], [6.74, 4.53, 9.5], [9.35, 2.51, 9.37], [11.5, 12.5, 0.68], [12.92, 8.83, 2.81], [0.95, 10.25, 0.15], [5.89, 6.18, 12.24], [10.47, 2.98, 1.06], [2.13, 0.96, 4.05], [4.43, 2.36, 8.35], [1.1, 12.52, 11.01], [10.15, 7.79, 3.74], [11.92, 0.83, 8.72], [2.04, 11.3, 5.64], [5.91, 11.71, 10.87], [12.56, 9.05, 6.09], [10.67, 6.44, 0.93], [1.63, 2.33, 9.64], [2.21, 3.92, 2.98], [5.07, 7.53, 9.67], [5.15, 8.05, 2.74], [6.22, 10.56, 1.34], [8.73, 12.75, 9.68], [0.07, 11.92, 3.12], [12.77, 3.14, 4.72], [3.47, 12.32, 8.69], [4.04, 6.21, 4.93], [8.0, 7.13, 8.72], [9.46, 0.01, 6.7], [2.75, 10.24, 2.5], [11.3, 11.42, 10.62], [7.27, 0.05, 4.57], [3.8, 8.45, 12.93], [9.39, 8.56, 6.38], [2.73, 3.51, 5.91], [7.66, 9.84, 3.9], [5.04, 2.37, 4.32], [3.84, 1.18, 11.37], [10.02, 4.54, 3.64], [12.79, 5.76, 2.83], [5.94, 7.93, 6.62], [8.62, 10.84, 12.37], [0.02, 2.03, 1.98], [11.57, 1.32, 11.64], [3.1, 9.97, 10.48], [9.28, 4.36, 11.62], [10.31, 1.09, 3.61], [8.77, 7.41, 11.55], [10.32, 2.84, 6.34], [3.08, 5.46, 8.15], [1.15, 6.13, 5.53], [8.69, 1.11, 12.46], [10.15, 10.01, 1.83], [8.48, 5.03, 6.66], [11.31, 9.03, 12.34], [2.84, 8.62, 7.72], [6.18, 3.32, 12.48], [8.19, 9.93, 9.41], [2.84, 5.03, 0.17], [12.29, 0.1, 5.77], [0.08, 3.86, 7.65], [7.38, 2.18, 2.11], [2.44, 7.14, 2.36], [7.18, 2.14, 7.11], [5.93, 0.36, 0.45], [11.31, 6.03, 6.07], [0.55, 11.03, 8.41], [5.24, 4.87, 2.37], [7.82, 8.06, 1.26], [4.9, 10.35, 5.32], [10.99, 8.59, 9.0], [7.33, 6.41, 4.2]]}}, "density": {"method": "The volume that VASP's r²SCAN gave after the learned potential's quench.", "known_error": "Against 31 measured amorphous metals it was 3% high on average, and its root-mean-square error in a change was 9%.", "g_per_cm3": 6.2}, "resistivity": {"method": "Calculated by the Kubo–Greenwood formula, in r²SCAN without spin, by our plane-wave PAW DFT code, at 500 eV on a shifted 3×3×3 mesh. The formula's delta function is broadened to a half-width of 0.1 eV at 1/e of its height. The conductivity is averaged over the axes. The structure is VASP's relaxed one, with no thermal motion, so the temperature enters only by the Fermi function. Spin–orbit coupling, localisation beyond the cell, and a real sample's impurities, voids and surfaces are left out.", "known_error": "It narrowly missed our bar on 93 measured amorphous metals with under 40% of Mn, Fe and Co. It was about 10% low on average, and the root-mean-square error of the logarithm was 26% (32% among films), against 53% for one constant. By a split made afterwards, the 71 that are based on transition metals give 21% against 28%, with 83% of clearly different pairs in the right order, where our bar is 85%. All ten that measure over 300 µΩ cm came out at 0.4 to 0.7 of that. Only one of the 93 held nitrogen, and none was a boride or phosphide of an early transition metal.", "cautions": ["Some of these results are doubtful; see the notes after them."], "at_300_k_microohm_cm": 150.0, "at_other_broadenings_microohm_cm": {"0.05 eV": 158.0, "0.2 eV": 145.0, "0.4 eV": 138.0}, "notes_on_the_results": {"cautions": ["In this cell, the program found no broadening at which the conductivity is level at 300 K.", "Among the checked alloys that were calculated at 100 to 200 µΩ cm, one constant did as well as this method (22%), so a small difference from another such alloy may not be real."]}}, "density_of_states": {"method": "Our sums over the same levels, in r²SCAN without spin, by our plane-wave PAW DFT code, each broadened by exp(−x²/s²) with s = 0.15 eV, and counting both spins.", "known_error": "It wasn't checked against measurements. A measured Sommerfeld coefficient is larger than the bare one, by the electrons' coupling to vibrations and spins.", "at_the_fermi_level_per_ev_and_atom": 1.2}, "run_times": ["r²SCAN ground state and Kubo–Greenwood sums in our DFT code (100 atoms): 429 s on 16 vCPUs (AMD EPYC)."]}